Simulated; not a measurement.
{"formula": "YScO3", "space_group": "Ibca", "property": "point defect", "of": {"defect": "Sc vacancy", "site": ["Sc", "8b", 0.25, 0.25, 0.25]}, "method": {"name": "r²SCAN supercell at one k-point, searched from several starting structures in PBEsol, corrected for its size, and set against HSE06's band edges, with the energies of the states that are stable or nearly so from a larger supercell of 160 atoms", "program": "VASP 6.6.1, with our DFT code for the band edges and the permittivity, and pydefect 0.10.1 for the correction", "known_error": "This sort of defect wasn't checked systematically, but donors' levels deeper than 0.1 eV were 0.4 eV from measured ones on average, and anion vacancies' 0.6 eV, and localised holes were up to 0.8 eV too deep; formation energies were 0.5 eV off for Schottky and Frenkel pairs, nearly all in halides, and a like calculation of neutral oxygen vacancies was 0.8 eV off; those tests had no larger supercell."}, "notes": ["At a charge of −1 or above, the vacancy's holes can bond the anions around it in many ways. So further starting structures brought those anions together, or moved one towards the empty site. The most promising new structures, if any, were also relaxed in r²SCAN, and count where it finds them clearly lower. A still lower one isn't ruled out.", "The remaining notes are on the crystal's structure and ground state.", "The gap in r²SCAN is typically 20 to 30% too narrow, by our tests."], "caution": "Some of these results are doubtful; see the notes after them.", "values": {"host_band_gap_eV": 5.62, "stable_charges": [3, 1, -2, -3], "further_charges_may_be_stable": true, "transition_levels": [{"charges": "+3/+1", "above_valence_band_eV": 0.73, "below_conduction_band_eV": 4.89}, {"charges": "+1/-2", "above_valence_band_eV": null, "below_conduction_band_eV": null}, {"charges": "-2/-3", "above_valence_band_eV": 1.63, "below_conduction_band_eV": 3.98, "kind": "hole localised at the defect"}], "formation_energy_with_fermi_level_at_valence_band_top_eV": {"+3": 3.71, "+2": 4.44, "+1": 5.17, "0": 6.19, "-1": 7.24, "-2": 8.23, "-3": 9.87}, "formation_energy_with_fermi_level_in_mid_gap_eV": 1.44, "growth_for_these_energies": {"favours_the_defect": "most", "chemical_potentials_from_elements_at_0_K_eV": {"Sc": -7.99}, "in_equilibrium_with": ["the phases into which the crystal would decompose, in its place", "O₂ gas at 1000 K and 1 bar", "solid Sc₂O₃ from the Materials Project"]}, "opposite_growth": {"chemical_potentials_from_elements_at_0_K_eV": {"Sc": 0.0}, "in_equilibrium_with": ["the phases into which the crystal would decompose, in its place", "elemental Sc"], "adds_to_formation_energy_eV": 7.99}, "unpaired_electrons": {"+3": 2, "+1": 0, "-2": 1, "-3": 0}, "capture_of_a_carrier": {"charge_before": -2, "captures": "electron", "zero_phonon_line_eV": 3.98, "relaxation_energy_eV": 1.12, "mean_phonon_energy_meV": 54, "huang_rhys_factor": 20.8, "classical_barrier_to_nonradiative_capture_eV": 1.82, "emission_peak_if_radiative_eV": 2.86, "emission_width_at_300_K_eV": 0.66}}, "structure": {"cell": {"a": 10.187, "b": 10.213, "c": 10.293}, "sites": [["Y", "8d", 0.25, 0.0322, 0], ["Y", "8e", 0, 0.25, 0.0361], ["Sc", "8b", 0.25, 0.25, 0.25], ["Sc", "8c", 0.4626, 0, 0.25], ["O", "16f", 0.1098, 0.1505, 0.8744], ["O", "16f", 0.1163, 0.1082, 0.1616], ["O", "16f", 0.1577, 0.1224, 0.6182]], "relaxed_in": "r²SCAN", "starting_structure": "an ordered model of a disordered alloy, made by putting other elements into a structure from the Materials Project or the Crystallography Open Database and relaxing it with the learned potential PET-OMat"}, "ground_state": {"method": "r²SCAN", "program": "our DFT code", "energy_above_hull_meV_per_atom": 38, "magnetic_order": "none"}, "notes_on_the_results": {"notes": ["Charges from +3 to −3 were calculated, in a supercell of 80 atoms whose images lie 10.2 Å apart. There, at one mean-value k-point, away from Γ, VASP relaxed 106 defect structures with PBEsol, and then, with r²SCAN, the best at each charge that the defect held. A relaxation stops, often at its first step in the second functional, once it is predicted to gain under 4 meV more in the first or 8 meV in the second, and that gain is counted. One that runs out of steps may have up to 50 meV left. The size correction (after Kumagai and Oba) uses a static permittivity of 14.6 to 17.7 by axis. Each of two sites of Sc had its own search through the charges. The numbers here are for the site Sc1, on which the defect costs least in r²SCAN, to within 0.1 eV, in mid-gap.", "Aligned by the mean electrostatic potential, HSE06's valence-band top lies 0.72 eV below r²SCAN's, and its conduction-band bottom 0.36 eV above r²SCAN's, whose gap is 4.54 eV with the supercell's settings. Unless it is said below, a deep level stays put while those edges move, so its depth changes by that edge's shift.", "With r²SCAN, VASP also relaxed the states that are stable or nearly so in a larger supercell, of 160 atoms whose images lie 14.4 Å apart, and corrected them likewise. That changed their energies by 0.00 eV at +3, −0.07 eV at +2, +0.17 eV at +1, +0.11 eV at 0, −0.01 eV at −1, −0.07 eV at −2 with the hole trapped and −0.08 eV at −3. The results include those changes, while the structures, the relaxation that follows a capture and any other state's energy are the first cell's. Counting from the valence-band top, the first cell alone gave (+3/+1) at 0.64 eV; (+1/0) at 1.08 eV; (0/−2) unsettled at 1.11 eV; (−2/−3) at 1.64 eV.", "The level (+3/+1) takes more than one electron at once, but there the charge +2 lies 0.00 eV higher, so near that a negative U isn't shown. The level (+1/−2) isn't settled, since if the localised hole comes out too deep, it comes out too near the valence band. The crossing (+1/−3) doesn't depend on that, and lies 1.17 eV above the valence-band top. At the level (−2/−3) the hole is localised on a single O (one with 1 Sc and 2 Y neighbours). Its energy is taken from the orbital that it empties, in the distorted cell with that orbital filled, since r²SCAN would spread it out, and moves with the valence-band top from r²SCAN to HSE06.", "At a charge of −3, its 6 nearest O (at first 2.10 to 2.19 Å away) move by 0.2 to 0.5 Å outwards. At a charge of +1, one O atom nearby moves 1.6 Å towards the site, and then has 2 O at 1.47 Å. At a charge of +3, with two unpaired electrons and 83% of the atoms' spin on four O, one O atom nearby moves 1.1 Å towards the site, and then has 1 O at 1.36 Å, while one other O atom moves 1.1 Å towards the site, and 4 atoms have between them formed 2 O–O bonds of 1.36 Å. At a charge of −2 the defect has the localised hole. 70% of its orbital is on one O. The O's bond to Sc, of 1.98 Å, lengthens by 0.12 Å, and its 2 bonds to Y, of 2.14 to 2.21 Å, lengthen by between 0.11 and 0.15 Å.", "At a charge of −1 it or the atoms near it can rearrange, but the best such structure that was found misses being stable by 0.03 eV where it comes nearest: its 6 nearest O (at first 2.10 to 2.19 Å away) move by up to 0.5 Å outwards and 0.4 Å inwards, and two O have formed a bond of 1.52 Å.", "These energies put the crystal 38 meV per atom above its competing phases of other formulas, so it is taken as level with them, which narrows the chemical potentials' range or fixes them.", "At a charge of −2 the defect can capture an electron from the conduction-band bottom, which frees 3.98 eV. The atoms then move, by 2.1 amu^½ Å in mass-weighted distance, and give 1.12 eV to phonons, so the emission peaks at 2.86 eV. Of that relaxation, 0.34 eV is the correction for the cell's size, mostly for the ions' polarisation beyond it. The motion and its forces are only those within the cell. By the forces that set off that motion, the phonons' mean energy is 54 meV, and so the Huang–Rhys factor is 21. That makes the band 0.58 eV wide at half its height in the cold, and 0.66 eV at 300 K. The two states' parabolas cross 1.8 eV up, which is the classical barrier to capture without light. Any error in HSE06's gap passes into these energies. Stiff modes rule the phonons' mean energy, so the Huang–Rhys factor is a lower bound. The electron is taken from its band's edge, though by this method it first traps itself in this crystal, by 0.47 eV, which would lower the zero-phonon line by as much. In our tests in GaN, this method's emission peaks were 0.15 to 0.9 eV too low.", "The levels on the other site are only for information, and are from r²SCAN's energies in the first supercell, counted from HSE06's valence-band top. On Sc2 it costs 0.19 eV more in mid-gap, and has (+3/+2) at 0.19 eV; (+2/+1) at 0.86 eV; (+1/0) at 1.06 eV; (0/−2) at 1.48 eV; (−2/−3) at 1.72 eV.", "With the Fermi level at the valence-band top, Y on Sc's site and a distant vacancy of Y together cost 1.0 eV less, so there this vacancy may turn into such a pair. A separate search, for the crystal's neutral vacancies, which our DFT code relaxed from a learned potential's guesses, found this defect lower without the larger supercell, with a formation energy at the valence-band top of 5.33 eV at a charge of 0, though perhaps on another site. So a stable charge or a level may be missing or wrong here. By this method a hole also traps itself in the perfect crystal, by 0.61 eV, so no more than the rest of its depth binds it to the defect.", "These numbers aren't settled, and are only for information. Counted from the valence-band top, the runs put the level (+1/−2) at 1.02 eV.", "O₂ is taken as no richer than at 1000 K and 1 bar, and all else is at 0 K. With the Fermi level less than 2.33 eV below the conduction-band bottom its energy is below zero, so it would form until it had pushed the Fermi level back.", "The size correction reaches 1.6 eV in the first supercell, so the energy at a charge of −3 is less sure. By this method, the last hole at a charge of +3 is bound hardly more deeply, if at all, than one that traps itself in the perfect crystal, which gains 0.61 eV with its self-interaction avoided. So it may belong or pass to the host, and that charge may not be stable. Each charge's spin was chosen at a k-point that splits degenerate levels, and in PBEsol unless another came close there, so a higher one may be the true one. Only the nearest neighbours are listed, so longer bonds may be left out. An element's sites are numbered in the order in which the structure lists them. HSE06 often makes so wide a gap too narrow, by a few tenths of an eV or, in the widest, by over 2 eV, so levels may lie further from one edge or both than is given, and one just inside the true gap may be missed. The edges' error also passes into the formation energies of charged states, and of those with a shallow or localised carrier.", "The remaining notes are on the crystal's structure and ground state.", "Another structure of this formula, one from the Materials Project in space group Pnma, lies 23 meV per atom below the crystal."]}, "run_times": {"this_property": ["Our DFT code, r²SCAN single point (40 atoms, 3×3×3 k-mesh): 17 s on 4 vCPUs (AMD EPYC).", "Our DFT code, HSE06 single point with band energies (40 atoms, 16 k-points, bands at 5 k-points): 5.4 min on 16 vCPUs (Intel Xeon).", "Our DFT code, r²SCAN single point with band energies (40 atoms, 32 k-points, bands at 4 k-points): 28 s on 4 vCPUs (Intel Xeon 6975P-C).", "Our DFT code, r²SCAN DFPT Γ-point phonons, permittivity and Born charges with their ground state (40 atoms, 3×3×3 k-mesh, further k-points of its own for the field's response): 7 s on one H100 GPU.", "pydefect, finite-size charge corrections, 143 runs: 2 to 8 s each on 4 vCPUs, summing to 6.8 min.", "Its runs, timed or not, include those on the perfect crystal, and any on an element, but not those behind its hull of competing phases."]}}